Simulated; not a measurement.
{"material": "amorphous La₀.₇Si₀.₃O₁.₆₅ on 4H-SiC", "family": "amorphous insulators on GaN and silicon carbide", "design": {"channel": "4H-SiC", "host": "La", "guest": "Si", "share": 0.3, "nitrogen": 0}, "what": "one periodic stack of amorphous La₀.₇Si₀.₃O₁.₆₅ and 4H-SiC(0001), with two interfaces", "formula": "La24C120H24O68Si130", "method": "Quenched from the melt with the learned potential PET-MAD, and partly relaxed in r²SCAN with the channel's inner planes held. The barriers use this stack's line-up, HSE06 edges for the channel, and dielectric-dependent PBE0 edges for the vibrating glass. The channel is two mirrored halves, whose backs are capped with hydrogen and face each other across a gap.", "check_against_measurements": {"summary": "Barriers for holes were compared with 18 photoemission values from three groups, mostly of simple oxides on GaN. A change of insulator within one group's values was 0.63 eV off, against 1.03 eV for predicting no change, but among the metal oxides alone it was hardly better than predicting no change. Barriers for electrons failed the same check (1.6 eV off, no better than no change), and oxynitrides, the interface's own dipole and the other properties are unchecked.", "properties": {"barrier for holes": {"bar": "missed, with an error in a change of 0.63 eV, where 0.5 was allowed and predicting no change gives 1.03", "least_change_taken_as_resolved": "0.65 eV"}}, "failed": {"barrier for electrons": "an error in a change of 1.63 eV, against a bar of 0.50 and 1.60 for predicting no change"}}, "known_limit": "Against 12 measured cases on GaN and SiC, ten of this method's conduction edges were within about 0.8 eV, as often high as low. MgO's was about 3 eV too low, and that of an oxide of Al and Ti 1.5 eV too high. So a change in the barrier for electrons between insulators was no better than predicting none.", "caveats": ["By our own rule, a cell is partly crystallised if its cations' strongest Bragg peak is over half a perfect crystal's. Glassy ones have 0.15 to 0.4 of it, and some lie between.", "The hybrid's gaps of these glasses can miss those of real films by about 2 eV either way. Silica's is 9.9 eV against a measured 8.9 (Afanas'ev and Stesmans, 2000), and MgO's barriers on GaN are 2.3 eV for holes and 0.1 for electrons, against a measured 1.2 and 2.8 (Supardan and colleagues, 2019)."], "quench_ps": 13.8, "partly_crystallised": false, "strongest_bragg_peak_of_the_cations": 0.28, "barriers_ev": {"electrons": 2.112, "holes": 0.786}, "r2scan_gap_at_one_k_point_ev": 1.991, "largest_force_left_ev_angstrom": 0.222, "structure_from_learned_potential": {"lattice_angstrom": [[9.228, 5.328, 0.0], [-9.228, 5.328, 0.0], [0.0, 0.0, 45.75]], "sites_fractional": [["Si", 0.9983, 0.5008, 0.5969], ["Si", 0.1631, 0.8291, 0.6005], ["Si", 0.0028, 0.0012, 0.5992], ["Si", 0.1631, 0.3331, 0.5968], ["Si", 0.3301, 0.6653, 0.6016], ["Si", 0.332, 0.1695, 0.6016], ["Si", 0.4989, 0.4997, 0.5986], ["Si", 0.666, 0.8336, 0.6011], ["Si", 0.4965, 0.998, 0.5918], ["Si", 0.664, 0.3356, 0.5985], ["Si", 0.828, 0.6638, 0.599], ["Si", 0.8349, 0.1663, 0.5982], ["C", 0.1665, 0.6664, 0.5855], ["C", 0.33, 0.0006, 0.5865], ["C", 0.1681, 0.1681, 0.5852], ["C", 0.3326, 0.5007, 0.5861], ["C", 0.4983, 0.8316, 0.5861], ["C", 0.4974, 0.3321, 0.5852], ["C", 0.6644, 0.6676, 0.5854], ["C", 0.8325, 0.9992, 0.586], ["C", 0.6658, 0.167, 0.5866], ["C", 0.831, 0.4998, 0.5848], ["C", 0.9973, 0.8303, 0.5861], ["C", 0.997, 0.3329, 0.5835], ["Si", 0.1667, 0.6666, 0.5442], ["Si", 0.332, 0.0002, 0.5438], ["Si", 0.1673, 0.1671, 0.544], ["Si", 0.3333, 0.5003, 0.5442], ["Si", 0.4995, 0.8322, 0.5437], ["Si", 0.499, 0.3332, 0.544], ["Si", 0.6666, 0.6672, 0.5441], ["Si", 0.8335, 0.9996, 0.5443], ["Si", 0.667, 0.1673, 0.5434], ["Si", 0.8329, 0.5006, 0.5436], ["Si", 0.999, 0.8321, 0.5444], ["Si", 0.9997, 0.3331, 0.543], ["C", 0.1667, 0.5, 0.5303], ["C", 0.3333, 0.8333, 0.5303], ["C", 0.1667, 1.0, 0.5303], ["C", 0.3333, 0.3333, 0.5303], ["C", 0.5, 0.6667, 0.5303], ["C", 0.5, 0.1667, 0.5303], ["C", 0.6667, 0.5, 0.5303], ["C", 0.8333, 0.8333, 0.5303], ["C", 0.6667, 1.0, 0.5303], ["C", 0.8333, 0.3333, 0.5303], ["C", 0.0, 0.6667, 0.5303], ["C", 0.0, 0.1667, 0.5303], ["Si", 0.1667, 0.5, 0.4889], ["Si", 0.3333, 0.8333, 0.4889], ["Si", 0.1667, 1.0, 0.4889], ["Si", 0.3333, 0.3333, 0.4889], ["Si", 0.5, 0.6667, 0.4889], ["Si", 0.5, 0.1667, 0.4889], ["Si", 0.6667, 0.5, 0.4889], ["Si", 0.8333, 0.8333, 0.4889], ["Si", 0.6667, 1.0, 0.4889], ["Si", 0.8333, 0.3333, 0.4889], ["Si", 0.0, 0.6667, 0.4889], ["Si", 0.0, 0.1667, 0.4889], ["C", 0.1667, 0.6667, 0.4751], ["C", 0.3333, 0.0, 0.4751], ["C", 0.1667, 0.1667, 0.4751], ["C", 0.3333, 0.5, 0.4751], ["C", 0.5, 0.8333, 0.4751], ["C", 0.5, 0.3333, 0.4751], ["C", 0.6667, 0.6667, 0.4751], ["C", 0.8333, 0.0, 0.4751], ["C", 0.6667, 0.1667, 0.4751], ["C", 0.8333, 0.5, 0.4751], ["C", 0.0, 0.8333, 0.4751], ["C", 0.0, 0.3333, 0.4751], ["Si", 0.1667, 0.6667, 0.4339], ["Si", 0.3333, 0.0, 0.4339], ["Si", 0.1667, 0.1667, 0.4339], ["Si", 0.3333, 0.5, 0.4339], ["Si", 0.5, 0.8333, 0.4339], ["Si", 0.5, 0.3333, 0.4339], ["Si", 0.6667, 0.6667, 0.4339], ["Si", 0.8333, 0.0, 0.4339], ["Si", 0.6667, 0.1667, 0.4339], ["Si", 0.8333, 0.5, 0.4339], ["Si", 0.0, 0.8333, 0.4339], ["Si", 0.0, 0.3333, 0.4339], ["C", 1.0, 0.5, 0.4203], ["C", 0.1667, 0.8333, 0.4203], ["C", 0.0, 0.0, 0.4203], ["C", 0.1667, 0.3333, 0.4203], ["C", 0.3333, 0.6667, 0.4203], ["C", 0.3333, 0.1667, 0.4203], ["C", 0.5, 0.5, 0.4203], ["C", 0.6667, 0.8333, 0.4203], ["C", 0.5, 1.0, 0.4203], ["C", 0.6667, 0.3333, 0.4203], ["C", 0.8333, 0.6667, 0.4203], ["C", 0.8333, 0.1667, 0.4203], ["Si", 1.0, 0.5, 0.3789], ["Si", 0.1667, 0.8333, 0.3789], ["Si", 0.0, 0.0, 0.3789], ["Si", 0.1667, 0.3333, 0.3789], ["Si", 0.3333, 0.6667, 0.3789], ["Si", 0.3333, 0.1667, 0.3789], ["Si", 0.5, 0.5, 0.3789], ["Si", 0.6667, 0.8333, 0.3789], ["Si", 0.5, 1.0, 0.3789], ["Si", 0.6667, 0.3333, 0.3789], ["Si", 0.8333, 0.6667, 0.3789], ["Si", 0.8333, 0.1667, 0.3789], ["C", 0.1667, 0.6667, 0.3651], ["C", 0.3333, 0.0, 0.3651], ["C", 0.1667, 0.1667, 0.3651], ["C", 0.3333, 0.5, 0.3651], ["C", 0.5, 0.8333, 0.3651], ["C", 0.5, 0.3333, 0.3651], ["C", 0.6667, 0.6667, 0.3651], ["C", 0.8333, 0.0, 0.3651], ["C", 0.6667, 0.1667, 0.3651], ["C", 0.8333, 0.5, 0.3651], ["C", 0.0, 0.8333, 0.3651], ["C", 0.0, 0.3333, 0.3651], ["H", 0.1667, 0.6667, 0.3417], ["H", 0.3333, 0.0, 0.3417], ["H", 0.1667, 0.1667, 0.3417], ["H", 0.3333, 0.5, 0.3417], ["H", 0.5, 0.8333, 0.3417], ["H", 0.5, 0.3333, 0.3417], ["H", 0.6667, 0.6667, 0.3417], ["H", 0.8333, 0.0, 0.3417], ["H", 0.6667, 0.1667, 0.3417], ["H", 0.8333, 0.5, 0.3417], ["H", 0.0, 0.8333, 0.3417], ["H", 0.0, 0.3333, 0.3417], ["Si", 0.0008, 0.4929, 0.0004], ["Si", 0.1709, 0.8374, 0.9997], ["Si", 0.0004, 0.0011, 0.9993], ["Si", 0.1698, 0.3338, 0.0108], ["Si", 0.3297, 0.664, 0.9994], ["Si", 0.3366, 0.1732, 0.999], ["Si", 0.5025, 0.4997, 0.997], ["Si", 0.6655, 0.832, 0.9976], ["Si", 0.498, 0.9994, 0.9989], ["Si", 0.6695, 0.3322, 0.9989], ["Si", 0.8401, 0.6598, 0.9991], ["Si", 0.8346, 0.1628, 0.9995], ["C", 0.165, 0.6666, 0.0132], ["C", 0.3352, 0.0035, 0.0131], ["C", 0.1674, 0.1646, 0.0145], ["C", 0.3379, 0.5022, 0.014], ["C", 0.4987, 0.832, 0.0123], ["C", 0.5033, 0.3359, 0.0131], ["C", 0.6703, 0.6661, 0.0113], ["C", 0.8323, 0.9967, 0.0132], ["C", 0.6672, 0.1633, 0.0125], ["C", 0.8358, 0.495, 0.0141], ["C", 0.0027, 0.8344, 0.0126], ["C", 0.9993, 0.3287, 0.0154], ["Si", 0.1662, 0.6673, 0.0548], ["Si", 0.3341, 0.0008, 0.0548], ["Si", 0.1667, 0.1652, 0.0562], ["Si", 0.3354, 0.5014, 0.0559], ["Si", 0.5001, 0.8337, 0.0544], ["Si", 0.5012, 0.3343, 0.0544], ["Si", 0.6675, 0.6664, 0.0538], ["Si", 0.8324, 0.9987, 0.0546], ["Si", 0.6662, 0.1656, 0.0545], ["Si", 0.8334, 0.4993, 0.055], ["Si", 0.0001, 0.8333, 0.0546], ["Si", 0.9987, 0.3324, 0.0565], ["C", 0.1667, 0.5, 0.0687], ["C", 0.3333, 0.8333, 0.0687], ["C", 0.1667, 1.0, 0.0687], ["C", 0.3333, 0.3333, 0.0687], ["C", 0.5, 0.6667, 0.0687], ["C", 0.5, 0.1667, 0.0687], ["C", 0.6667, 0.5, 0.0687], ["C", 0.8333, 0.8333, 0.0687], ["C", 0.6667, 1.0, 0.0687], ["C", 0.8333, 0.3333, 0.0687], ["C", 0.0, 0.6667, 0.0687], ["C", 0.0, 0.1667, 0.0687], ["Si", 0.1667, 0.5, 0.1101], ["Si", 0.3333, 0.8333, 0.1101], ["Si", 0.1667, 1.0, 0.1101], ["Si", 0.3333, 0.3333, 0.1101], ["Si", 0.5, 0.6667, 0.1101], ["Si", 0.5, 0.1667, 0.1101], ["Si", 0.6667, 0.5, 0.1101], ["Si", 0.8333, 0.8333, 0.1101], ["Si", 0.6667, 1.0, 0.1101], ["Si", 0.8333, 0.3333, 0.1101], ["Si", 0.0, 0.6667, 0.1101], ["Si", 0.0, 0.1667, 0.1101], ["C", 0.1667, 0.6667, 0.1239], ["C", 0.3333, 0.0, 0.1239], ["C", 0.1667, 0.1667, 0.1239], ["C", 0.3333, 0.5, 0.1239], ["C", 0.5, 0.8333, 0.1239], ["C", 0.5, 0.3333, 0.1239], ["C", 0.6667, 0.6667, 0.1239], ["C", 0.8333, 0.0, 0.1239], ["C", 0.6667, 0.1667, 0.1239], ["C", 0.8333, 0.5, 0.1239], ["C", 0.0, 0.8333, 0.1239], ["C", 0.0, 0.3333, 0.1239], ["Si", 0.1667, 0.6667, 0.1651], ["Si", 0.3333, 0.0, 0.1651], ["Si", 0.1667, 0.1667, 0.1651], ["Si", 0.3333, 0.5, 0.1651], ["Si", 0.5, 0.8333, 0.1651], ["Si", 0.5, 0.3333, 0.1651], ["Si", 0.6667, 0.6667, 0.1651], ["Si", 0.8333, 0.0, 0.1651], ["Si", 0.6667, 0.1667, 0.1651], ["Si", 0.8333, 0.5, 0.1651], ["Si", 0.0, 0.8333, 0.1651], ["Si", 0.0, 0.3333, 0.1651], ["C", 1.0, 0.5, 0.1787], ["C", 0.1667, 0.8333, 0.1787], ["C", 0.0, 0.0, 0.1787], ["C", 0.1667, 0.3333, 0.1787], ["C", 0.3333, 0.6667, 0.1787], ["C", 0.3333, 0.1667, 0.1787], ["C", 0.5, 0.5, 0.1787], ["C", 0.6667, 0.8333, 0.1787], ["C", 0.5, 1.0, 0.1787], ["C", 0.6667, 0.3333, 0.1787], ["C", 0.8333, 0.6667, 0.1787], ["C", 0.8333, 0.1667, 0.1787], ["Si", 1.0, 0.5, 0.2201], ["Si", 0.1667, 0.8333, 0.2201], ["Si", 0.0, 0.0, 0.2201], ["Si", 0.1667, 0.3333, 0.2201], ["Si", 0.3333, 0.6667, 0.2201], ["Si", 0.3333, 0.1667, 0.2201], ["Si", 0.5, 0.5, 0.2201], ["Si", 0.6667, 0.8333, 0.2201], ["Si", 0.5, 1.0, 0.2201], ["Si", 0.6667, 0.3333, 0.2201], ["Si", 0.8333, 0.6667, 0.2201], ["Si", 0.8333, 0.1667, 0.2201], ["C", 0.1667, 0.6667, 0.2339], ["C", 0.3333, 0.0, 0.2339], ["C", 0.1667, 0.1667, 0.2339], ["C", 0.3333, 0.5, 0.2339], ["C", 0.5, 0.8333, 0.2339], ["C", 0.5, 0.3333, 0.2339], ["C", 0.6667, 0.6667, 0.2339], ["C", 0.8333, 0.0, 0.2339], ["C", 0.6667, 0.1667, 0.2339], ["C", 0.8333, 0.5, 0.2339], ["C", 0.0, 0.8333, 0.2339], ["C", 0.0, 0.3333, 0.2339], ["H", 0.1667, 0.6667, 0.2573], ["H", 0.3333, 0.0, 0.2573], ["H", 0.1667, 0.1667, 0.2573], ["H", 0.3333, 0.5, 0.2573], ["H", 0.5, 0.8333, 0.2573], ["H", 0.5, 0.3333, 0.2573], ["H", 0.6667, 0.6667, 0.2573], ["H", 0.8333, 0.0, 0.2573], ["H", 0.6667, 0.1667, 0.2573], ["H", 0.8333, 0.5, 0.2573], ["H", 0.0, 0.8333, 0.2573], ["H", 0.0, 0.3333, 0.2573], ["O", 0.9915, 0.7879, 0.8961], ["O", 0.4895, 0.5007, 0.9616], ["O", 0.7979, 0.2053, 0.8512], ["O", 0.2519, 0.688, 0.8477], ["Si", 0.2004, 0.1179, 0.7546], ["O", 0.0088, 0.462, 0.9659], ["O", 0.662, 0.8375, 0.9616], ["La", 0.3379, 0.8523, 0.7563], ["O", 0.2873, 0.1692, 0.7227], ["O", 0.0141, 0.3621, 0.68], ["Si", 0.5479, 0.5267, 0.8736], ["O", 0.6627, 0.8336, 0.6362], ["O", 0.6475, 0.2087, 0.8972], ["O", 0.1376, 0.3365, 0.6328], ["Si", 0.6453, 0.5462, 0.7786], ["O", 0.5925, 0.3778, 0.7843], ["O", 0.4437, 0.4408, 0.9016], ["La", 0.5869, 0.3332, 0.7285], ["O", 0.9716, 0.1891, 0.9046], ["O", 0.5743, 0.1115, 0.7454], ["O", 0.9034, 0.6993, 0.8421], ["La", 0.9309, 0.4803, 0.7724], ["O", 0.9386, 0.5316, 0.884], ["O", 0.8216, 0.6398, 0.7717], ["O", 0.5093, 0.4292, 0.8453], ["O", 0.7992, 0.6365, 0.6354], ["O", 0.664, 0.3526, 0.6343], ["O", 0.7679, 0.9011, 0.8999], ["O", 0.8569, 0.9509, 0.8217], ["O", 0.0052, 0.793, 0.6929], ["La", 0.4567, 0.7463, 0.6823], ["O", 0.0778, 0.4619, 0.8134], ["O", 0.2503, 0.2643, 0.7751], ["O", 0.1028, 0.2299, 0.8422], ["O", 0.1671, 0.8284, 0.6353], ["La", 0.3006, 0.5012, 0.7513], ["O", 0.7118, 0.9062, 0.7014], ["O", 0.3366, 0.6681, 0.6363], ["O", 0.0171, 0.0074, 0.6339], ["Si", 0.9935, 0.3405, 0.6459], ["La", 0.0099, 0.8495, 0.8018], ["Si", 0.6559, 0.0945, 0.7743], ["La", 0.2438, 0.2964, 0.6774], ["O", 0.8285, 0.4066, 0.7243], ["Si", 0.6357, 0.144, 0.8637], ["O", 0.1783, 0.9999, 0.8403], ["O", 0.3146, 0.6476, 0.9647], ["O", 0.559, 0.9652, 0.8688], ["La", 0.0381, 0.3847, 0.8664], ["O", 0.5347, 0.9689, 0.7948], ["O", 0.5272, 0.6661, 0.8702], ["O", 0.1391, 0.6203, 0.7412], ["La", 0.5146, 0.2988, 0.9284], ["O", 0.0084, 0.0176, 0.9638], ["O", 0.0267, 0.1118, 0.6906], ["O", 0.3218, 0.806, 0.9185], ["O", 0.5014, 0.1467, 0.847], ["La", 0.0991, 0.2865, 0.944], ["O", 0.7627, 0.0337, 0.7622], ["Si", 0.2041, 0.6336, 0.8145], ["O", 0.6728, 0.3289, 0.9639], ["Si", 0.3342, 0.9337, 0.9405], ["La", 0.8543, 0.8183, 0.9348], ["O", 0.3073, 0.8355, 0.6974], ["O", 0.611, 0.6566, 0.7962], ["O", 0.2536, 0.0197, 0.7728], ["La", 0.2233, 0.9674, 0.6759], ["La", 0.0337, 0.5957, 0.6975], ["O", 0.3244, 0.506, 0.6997], ["La", 0.7142, 0.0578, 0.922], ["O", 0.5683, 0.5359, 0.7459], ["La", 0.3053, 0.9168, 0.8686], ["La", 0.7049, 0.8061, 0.7461], ["La", 0.9747, 0.0116, 0.8661], ["La", 0.068, 0.6201, 0.9297], ["O", 0.9919, 0.4826, 0.6329], ["O", 0.3275, 0.1845, 0.9642], ["O", 0.8658, 0.6506, 0.9642], ["Si", 0.6533, 0.4878, 0.6492], ["O", 0.6392, 0.4768, 0.6835], ["O", 0.1904, 0.8509, 0.9627], ["O", 0.3301, 0.1716, 0.637], ["O", 0.8521, 0.1916, 0.6342], ["O", 0.135, 0.7203, 0.7973], ["La", 0.8806, 0.1766, 0.7171], ["La", 0.5765, 0.8105, 0.8288], ["O", 0.0226, 0.0237, 0.7575], ["O", 0.4808, 0.9967, 0.9617], ["La", 0.9803, 0.1885, 0.7965], ["O", 0.5128, 0.4934, 0.6348], ["O", 0.7765, 0.2442, 0.7888], ["Si", 0.8853, 0.6451, 0.875], ["O", 0.7158, 0.5804, 0.887], ["O", 0.3361, 0.0451, 0.9166], ["O", 0.4715, 0.7474, 0.7376], ["La", 0.4355, 0.644, 0.9237], ["O", 0.8547, 0.1697, 0.9641], ["La", 0.3767, 0.2312, 0.8186], ["O", 0.3428, 0.6619, 0.7949], ["O", 0.1771, 0.4853, 0.913], ["O", 0.0363, 0.3247, 0.7518], ["La", 0.8608, 0.8751, 0.6697]]}, "structure_after_r2scan": {"lattice_angstrom": [[9.228, 5.328, 0.0], [-9.228, 5.328, 0.0], [0.0, 0.0, 45.75]], "sites_fractional": [["Si", 0.9988, 0.4996, 0.5974], ["Si", 0.1635, 0.8285, 0.6005], ["Si", 0.0004, 0.9976, 0.5995], ["Si", 0.1624, 0.3316, 0.5973], ["Si", 0.3308, 0.6656, 0.6024], ["Si", 0.3321, 0.1699, 0.6008], ["Si", 0.4971, 0.4987, 0.5973], ["Si", 0.6658, 0.8336, 0.6014], ["Si", 0.4957, 0.9971, 0.5919], ["Si", 0.6632, 0.3341, 0.5982], ["Si", 0.8265, 0.6617, 0.599], ["Si", 0.835, 0.1654, 0.5983], ["C", 0.1664, 0.6653, 0.5857], ["C", 0.33, 0.0003, 0.5859], ["C", 0.1657, 0.1662, 0.5853], ["C", 0.3309, 0.4996, 0.5858], ["C", 0.4983, 0.8314, 0.586], ["C", 0.4978, 0.332, 0.5844], ["C", 0.664, 0.6673, 0.5852], ["C", 0.832, 0.9985, 0.5859], ["C", 0.6655, 0.1661, 0.5863], ["C", 0.8313, 0.4986, 0.5849], ["C", 0.9963, 0.8281, 0.5859], ["C", 0.9971, 0.3322, 0.5836], ["Si", 0.1666, 0.6662, 0.5445], ["Si", 0.332, 0.0, 0.5438], ["Si", 0.1668, 0.1669, 0.5443], ["Si", 0.3325, 0.5, 0.5443], ["Si", 0.4995, 0.832, 0.5439], ["Si", 0.4991, 0.333, 0.5438], ["Si", 0.6669, 0.6675, 0.5442], ["Si", 0.8334, 0.9994, 0.5445], ["Si", 0.6669, 0.167, 0.5434], ["Si", 0.8332, 0.5006, 0.5438], ["Si", 0.9986, 0.8313, 0.5446], ["Si", 1.0, 0.3329, 0.5433], ["C", 0.1667, 0.5, 0.5303], ["C", 0.3333, 0.8333, 0.5303], ["C", 0.1667, 1.0, 0.5303], ["C", 0.3333, 0.3333, 0.5303], ["C", 0.5, 0.6667, 0.5303], ["C", 0.5, 0.1667, 0.5303], ["C", 0.6667, 0.5, 0.5303], ["C", 0.8333, 0.8333, 0.5303], ["C", 0.6667, 1.0, 0.5303], ["C", 0.8333, 0.3333, 0.5303], ["C", 0.0, 0.6667, 0.5303], ["C", 0.0, 0.1667, 0.5303], ["Si", 0.1667, 0.5, 0.4889], ["Si", 0.3333, 0.8333, 0.4889], ["Si", 0.1667, 1.0, 0.4889], ["Si", 0.3333, 0.3333, 0.4889], ["Si", 0.5, 0.6667, 0.4889], ["Si", 0.5, 0.1667, 0.4889], ["Si", 0.6667, 0.5, 0.4889], ["Si", 0.8333, 0.8333, 0.4889], ["Si", 0.6667, 1.0, 0.4889], ["Si", 0.8333, 0.3333, 0.4889], ["Si", 0.0, 0.6667, 0.4889], ["Si", 0.0, 0.1667, 0.4889], ["C", 0.1667, 0.6667, 0.4751], ["C", 0.3333, 0.0, 0.4751], ["C", 0.1667, 0.1667, 0.4751], ["C", 0.3333, 0.5, 0.4751], ["C", 0.5, 0.8333, 0.4751], ["C", 0.5, 0.3333, 0.4751], ["C", 0.6667, 0.6667, 0.4751], ["C", 0.8333, 0.0, 0.4751], ["C", 0.6667, 0.1667, 0.4751], ["C", 0.8333, 0.5, 0.4751], ["C", 0.0, 0.8333, 0.4751], ["C", 0.0, 0.3333, 0.4751], ["Si", 0.1667, 0.6667, 0.4339], ["Si", 0.3333, 0.0, 0.4339], ["Si", 0.1667, 0.1667, 0.4339], ["Si", 0.3333, 0.5, 0.4339], ["Si", 0.5, 0.8333, 0.4339], ["Si", 0.5, 0.3333, 0.4339], ["Si", 0.6667, 0.6667, 0.4339], ["Si", 0.8333, 0.0, 0.4339], ["Si", 0.6667, 0.1667, 0.4339], ["Si", 0.8333, 0.5, 0.4339], ["Si", 0.0, 0.8333, 0.4339], ["Si", 0.0, 0.3333, 0.4339], ["C", 1.0, 0.5, 0.4203], ["C", 0.1667, 0.8333, 0.4203], ["C", 0.0, 0.0, 0.4203], ["C", 0.1667, 0.3333, 0.4203], ["C", 0.3333, 0.6667, 0.4203], ["C", 0.3333, 0.1667, 0.4203], ["C", 0.5, 0.5, 0.4203], ["C", 0.6667, 0.8333, 0.4203], ["C", 0.5, 1.0, 0.4203], ["C", 0.6667, 0.3333, 0.4203], ["C", 0.8333, 0.6667, 0.4203], ["C", 0.8333, 0.1667, 0.4203], ["Si", 1.0, 0.5, 0.3789], ["Si", 0.1667, 0.8333, 0.3789], ["Si", 0.0, 0.0, 0.3789], ["Si", 0.1667, 0.3333, 0.3789], ["Si", 0.3333, 0.6667, 0.3789], ["Si", 0.3333, 0.1667, 0.3789], ["Si", 0.5, 0.5, 0.3789], ["Si", 0.6667, 0.8333, 0.3789], ["Si", 0.5, 1.0, 0.3789], ["Si", 0.6667, 0.3333, 0.3789], ["Si", 0.8333, 0.6667, 0.3789], ["Si", 0.8333, 0.1667, 0.3789], ["C", 0.1667, 0.6667, 0.3651], ["C", 0.3333, 0.0, 0.3651], ["C", 0.1667, 0.1667, 0.3651], ["C", 0.3333, 0.5, 0.3651], ["C", 0.5, 0.8333, 0.3651], ["C", 0.5, 0.3333, 0.3651], ["C", 0.6667, 0.6667, 0.3651], ["C", 0.8333, 0.0, 0.3651], ["C", 0.6667, 0.1667, 0.3651], ["C", 0.8333, 0.5, 0.3651], ["C", 0.0, 0.8333, 0.3651], ["C", 0.0, 0.3333, 0.3651], ["H", 0.1667, 0.6667, 0.3417], ["H", 0.3333, 0.0, 0.3417], ["H", 0.1667, 0.1667, 0.3417], ["H", 0.3333, 0.5, 0.3417], ["H", 0.5, 0.8333, 0.3417], ["H", 0.5, 0.3333, 0.3417], ["H", 0.6667, 0.6667, 0.3417], ["H", 0.8333, 0.0, 0.3417], ["H", 0.6667, 0.1667, 0.3417], ["H", 0.8333, 0.5, 0.3417], ["H", 0.0, 0.8333, 0.3417], ["H", 0.0, 0.3333, 0.3417], ["Si", 0.0007, 0.4955, 0.0005], ["Si", 0.1717, 0.8402, 0.0001], ["Si", 0.9999, 0.0028, 0.9994], ["Si", 0.1703, 0.3351, 0.011], ["Si", 0.3292, 0.6659, 0.9998], ["Si", 0.337, 0.1752, 0.9994], ["Si", 0.5037, 0.5014, 0.9975], ["Si", 0.6646, 0.8334, 0.9978], ["Si", 0.4989, 0.0012, 0.9997], ["Si", 0.6698, 0.3335, 0.9994], ["Si", 0.8414, 0.6625, 0.999], ["Si", 0.8335, 0.1634, 0.9998], ["C", 0.165, 0.6687, 0.0135], ["C", 0.3359, 0.0054, 0.0136], ["C", 0.1673, 0.1663, 0.0148], ["C", 0.3377, 0.5031, 0.0141], ["C", 0.4985, 0.8332, 0.0128], ["C", 0.5039, 0.3373, 0.0135], ["C", 0.6711, 0.6679, 0.0116], ["C", 0.8317, 0.9976, 0.0135], ["C", 0.6673, 0.1648, 0.0131], ["C", 0.8359, 0.497, 0.0143], ["C", 0.0034, 0.8365, 0.0129], ["C", 0.0001, 0.3305, 0.0153], ["Si", 0.1659, 0.6678, 0.0547], ["Si", 0.3343, 0.0012, 0.0547], ["Si", 0.1665, 0.1653, 0.0562], ["Si", 0.3355, 0.5015, 0.0559], ["Si", 0.5, 0.8339, 0.0543], ["Si", 0.5015, 0.3345, 0.0544], ["Si", 0.668, 0.6667, 0.0537], ["Si", 0.832, 0.9984, 0.0545], ["Si", 0.6661, 0.1655, 0.0545], ["Si", 0.8335, 0.4998, 0.0549], ["Si", 0.0, 0.8335, 0.0544], ["Si", 0.9986, 0.3324, 0.0564], ["C", 0.1667, 0.5, 0.0687], ["C", 0.3333, 0.8333, 0.0687], ["C", 0.1667, 1.0, 0.0687], ["C", 0.3333, 0.3333, 0.0687], ["C", 0.5, 0.6667, 0.0687], ["C", 0.5, 0.1667, 0.0687], ["C", 0.6667, 0.5, 0.0687], ["C", 0.8333, 0.8333, 0.0687], ["C", 0.6667, 1.0, 0.0687], ["C", 0.8333, 0.3333, 0.0687], ["C", 0.0, 0.6667, 0.0687], ["C", 0.0, 0.1667, 0.0687], ["Si", 0.1667, 0.5, 0.1101], ["Si", 0.3333, 0.8333, 0.1101], ["Si", 0.1667, 1.0, 0.1101], ["Si", 0.3333, 0.3333, 0.1101], ["Si", 0.5, 0.6667, 0.1101], ["Si", 0.5, 0.1667, 0.1101], ["Si", 0.6667, 0.5, 0.1101], ["Si", 0.8333, 0.8333, 0.1101], ["Si", 0.6667, 1.0, 0.1101], ["Si", 0.8333, 0.3333, 0.1101], ["Si", 0.0, 0.6667, 0.1101], ["Si", 0.0, 0.1667, 0.1101], ["C", 0.1667, 0.6667, 0.1239], ["C", 0.3333, 0.0, 0.1239], ["C", 0.1667, 0.1667, 0.1239], ["C", 0.3333, 0.5, 0.1239], ["C", 0.5, 0.8333, 0.1239], ["C", 0.5, 0.3333, 0.1239], ["C", 0.6667, 0.6667, 0.1239], ["C", 0.8333, 0.0, 0.1239], ["C", 0.6667, 0.1667, 0.1239], ["C", 0.8333, 0.5, 0.1239], ["C", 0.0, 0.8333, 0.1239], ["C", 0.0, 0.3333, 0.1239], ["Si", 0.1667, 0.6667, 0.1651], ["Si", 0.3333, 0.0, 0.1651], ["Si", 0.1667, 0.1667, 0.1651], ["Si", 0.3333, 0.5, 0.1651], ["Si", 0.5, 0.8333, 0.1651], ["Si", 0.5, 0.3333, 0.1651], ["Si", 0.6667, 0.6667, 0.1651], ["Si", 0.8333, 0.0, 0.1651], ["Si", 0.6667, 0.1667, 0.1651], ["Si", 0.8333, 0.5, 0.1651], ["Si", 0.0, 0.8333, 0.1651], ["Si", 0.0, 0.3333, 0.1651], ["C", 1.0, 0.5, 0.1787], ["C", 0.1667, 0.8333, 0.1787], ["C", 0.0, 0.0, 0.1787], ["C", 0.1667, 0.3333, 0.1787], ["C", 0.3333, 0.6667, 0.1787], ["C", 0.3333, 0.1667, 0.1787], ["C", 0.5, 0.5, 0.1787], ["C", 0.6667, 0.8333, 0.1787], ["C", 0.5, 1.0, 0.1787], ["C", 0.6667, 0.3333, 0.1787], ["C", 0.8333, 0.6667, 0.1787], ["C", 0.8333, 0.1667, 0.1787], ["Si", 1.0, 0.5, 0.2201], ["Si", 0.1667, 0.8333, 0.2201], ["Si", 0.0, 0.0, 0.2201], ["Si", 0.1667, 0.3333, 0.2201], ["Si", 0.3333, 0.6667, 0.2201], ["Si", 0.3333, 0.1667, 0.2201], ["Si", 0.5, 0.5, 0.2201], ["Si", 0.6667, 0.8333, 0.2201], ["Si", 0.5, 1.0, 0.2201], ["Si", 0.6667, 0.3333, 0.2201], ["Si", 0.8333, 0.6667, 0.2201], ["Si", 0.8333, 0.1667, 0.2201], ["C", 0.1667, 0.6667, 0.2339], ["C", 0.3333, 0.0, 0.2339], ["C", 0.1667, 0.1667, 0.2339], ["C", 0.3333, 0.5, 0.2339], ["C", 0.5, 0.8333, 0.2339], ["C", 0.5, 0.3333, 0.2339], ["C", 0.6667, 0.6667, 0.2339], ["C", 0.8333, 0.0, 0.2339], ["C", 0.6667, 0.1667, 0.2339], ["C", 0.8333, 0.5, 0.2339], ["C", 0.0, 0.8333, 0.2339], ["C", 0.0, 0.3333, 0.2339], ["H", 0.1667, 0.6667, 0.2573], ["H", 0.3333, 0.0, 0.2573], ["H", 0.1667, 0.1667, 0.2573], ["H", 0.3333, 0.5, 0.2573], ["H", 0.5, 0.8333, 0.2573], ["H", 0.5, 0.3333, 0.2573], ["H", 0.6667, 0.6667, 0.2573], ["H", 0.8333, 0.0, 0.2573], ["H", 0.6667, 0.1667, 0.2573], ["H", 0.8333, 0.5, 0.2573], ["H", 0.0, 0.8333, 0.2573], ["H", 0.0, 0.3333, 0.2573], ["O", 0.0136, 0.8203, 0.8989], ["O", 0.4928, 0.505, 0.9622], ["O", 0.8072, 0.2268, 0.8508], ["O", 0.2888, 0.7307, 0.8469], ["Si", 0.2285, 0.1761, 0.7582], ["O", 0.0081, 0.4665, 0.966], ["O", 0.6584, 0.8385, 0.9619], ["La", 0.3515, 0.8897, 0.7562], ["O", 0.3203, 0.2602, 0.7285], ["O", 0.0064, 0.3551, 0.6806], ["Si", 0.5733, 0.5561, 0.8753], ["O", 0.6645, 0.835, 0.6365], ["O", 0.667, 0.241, 0.8975], ["O", 0.1395, 0.3354, 0.6334], ["Si", 0.6568, 0.5804, 0.7803], ["O", 0.6007, 0.4113, 0.7852], ["O", 0.4626, 0.4597, 0.9017], ["La", 0.6025, 0.3663, 0.7307], ["O", 0.9724, 0.2085, 0.9053], ["O", 0.5749, 0.1434, 0.7469], ["O", 0.9178, 0.7571, 0.845], ["La", 0.9467, 0.5213, 0.7723], ["O", 0.9621, 0.5715, 0.8818], ["O", 0.8346, 0.6801, 0.7767], ["O", 0.5506, 0.4673, 0.8464], ["O", 0.7917, 0.6298, 0.6356], ["O", 0.6599, 0.3478, 0.634], ["O", 0.7783, 0.923, 0.9007], ["O", 0.8719, 0.9854, 0.8187], ["O", 0.0107, 0.7914, 0.6899], ["La", 0.4717, 0.7849, 0.6837], ["O", 0.0913, 0.4993, 0.8154], ["O", 0.2602, 0.3056, 0.782], ["O", 0.1121, 0.2579, 0.8438], ["O", 0.1735, 0.8312, 0.6351], ["La", 0.3155, 0.5322, 0.752], ["O", 0.7462, 0.923, 0.7043], ["O", 0.3423, 0.671, 0.637], ["O", 0.0073, 0.9925, 0.6341], ["Si", 0.9936, 0.3363, 0.6465], ["La", 0.0278, 0.8911, 0.8016], ["Si", 0.6772, 0.1345, 0.7723], ["La", 0.2994, 0.3504, 0.6763], ["O", 0.8494, 0.4722, 0.7255], ["Si", 0.6476, 0.17, 0.8643], ["O", 0.1934, 0.0345, 0.8419], ["O", 0.3112, 0.6486, 0.9652], ["O", 0.5707, 0.9924, 0.8715], ["La", 0.0448, 0.4063, 0.8672], ["O", 0.5723, 0.9877, 0.7912], ["O", 0.5413, 0.6889, 0.8728], ["O", 0.1581, 0.6589, 0.7426], ["La", 0.5187, 0.3121, 0.9298], ["O", 0.0078, 0.0212, 0.9643], ["O", 0.0987, 0.1272, 0.6869], ["O", 0.3252, 0.8155, 0.9191], ["O", 0.5112, 0.1681, 0.8477], ["La", 0.0938, 0.294, 0.9442], ["O", 0.7948, 0.0949, 0.7577], ["Si", 0.2199, 0.6693, 0.8148], ["O", 0.6737, 0.33, 0.9645], ["Si", 0.3394, 0.9421, 0.9413], ["La", 0.8495, 0.824, 0.9349], ["O", 0.3319, 0.8789, 0.6978], ["O", 0.6063, 0.6775, 0.7984], ["O", 0.2767, 0.0687, 0.7737], ["La", 0.2193, 0.9871, 0.6734], ["La", 0.0611, 0.6074, 0.6977], ["O", 0.3169, 0.5428, 0.6986], ["La", 0.7118, 0.0711, 0.9217], ["O", 0.5916, 0.5795, 0.7467], ["La", 0.3106, 0.943, 0.8696], ["La", 0.7003, 0.847, 0.7536], ["La", 0.9769, 0.0326, 0.8653], ["La", 0.0707, 0.6323, 0.9305], ["O", 0.993, 0.4789, 0.6333], ["O", 0.3275, 0.1908, 0.9649], ["O", 0.8708, 0.6574, 0.9642], ["Si", 0.6442, 0.4804, 0.6481], ["O", 0.6035, 0.4615, 0.6816], ["O", 0.1948, 0.8583, 0.9632], ["O", 0.3355, 0.1779, 0.6359], ["O", 0.852, 0.1896, 0.6342], ["O", 0.1502, 0.7599, 0.7996], ["La", 0.956, 0.1807, 0.7182], ["La", 0.5686, 0.8278, 0.8311], ["O", 0.0503, 0.0785, 0.7565], ["O", 0.484, 0.0007, 0.9627], ["La", 0.991, 0.2297, 0.7981], ["O", 0.5069, 0.4901, 0.6333], ["O", 0.786, 0.2823, 0.789], ["Si", 0.9071, 0.6863, 0.8761], ["O", 0.7397, 0.6163, 0.8902], ["O", 0.351, 0.0604, 0.9181], ["O", 0.4811, 0.7823, 0.7365], ["La", 0.4351, 0.6516, 0.9241], ["O", 0.8517, 0.1713, 0.9647], ["La", 0.3927, 0.2687, 0.8217], ["O", 0.3531, 0.6949, 0.7938], ["O", 0.1815, 0.4987, 0.9133], ["O", 0.0629, 0.3669, 0.752], ["La", 0.856, 0.8585, 0.6704]]}, "definitions": "The barrier for holes is the channel's valence edge less the insulator's, and that for electrons is the insulator's conduction edge less the channel's. By our own rule, the glass's valence edge passes over one filled level for every 20 anions, which in oxides usually puts it 0.2 to 0.7 eV under the highest, and with nitrogen can put it further. Its conduction edge passes over up to as many empty levels that are spread over fewer than ten atoms.", "run_times": ["r²SCAN and HSE06 on the channel's crystal (8 atoms): 8 s on 16 vCPUs (Intel Xeon).", "melt, quench and vibrations of the glass with PET-MAD, 6 runs (98 atoms): 1,743 to 2,119 s each on 4 vCPUs (AMD EPYC).", "r²SCAN relaxation of the glass in the DFT code, 6 runs (98 atoms): 202 to 848 s each on 16 vCPUs (AMD EPYC, Intel Xeon).", "levels of the glass in the DFT code, once with HSE06 and twice with dielectric-dependent PBE0, 6 runs (98 atoms): 207 to 514 s each on 16 vCPUs (AMD EPYC).", "melt and quench of the insulator on the channel with PET-MAD, 10 runs (270 atoms): 756 to 2,192 s each on 16 vCPUs (AMD EPYC, Intel Xeon).", "r²SCAN relaxation of the stack in the DFT code, 10 runs (366 atoms): 169 to 411 s each on 16 vCPUs (AMD EPYC, Intel Xeon)."]}